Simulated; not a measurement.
{"material": "amorphous Hf₇₂Si₂₈ oxide", "family": "amorphous high-κ oxides", "design": {"base": "Hf", "second": "Si", "second_percent": 28, "third": null, "third_percent": 0, "fourth": null, "fourth_percent": 0, "nitrogen": 0}, "nominal_atomic_percent": {"Hf": 24.0, "O": 66.67, "Si": 9.33}, "method": "The learned potential PET-MAD-S 1.6 cooled 6 melts of about 100 atoms (starting temperature 4200 to 4500 K) at 93 to 98 K/ps, with its pressure corrected to DFT's, to 45% of their starting temperature, and then to 300 K in a few ps. r²SCAN+rVV10 then relaxed each glass's atoms and volume at 0 K. Springs kept the hot anions from pairing. So fast a quench leaves more disorder than a real glass has, and the composition may really crystallise or unmix. VASP then calculated the cells in r²SCAN+rVV10 at one k-point, without spin. A cell counts as relaxed if no force is over 0.15 eV/Å. A learned potential proposes how the ions follow a strain or a field, and directions in which it slides are pinned. That can leave one cell's modulus a fifth too high. The moduli are Voigt's averages, an upper bound. Neighbours are counted within 1.32 times the cation's usual distance to its three nearest anions, and their means are over the cations. The mean bond length averages each kind of bond's median. The formation energy is from the elements' crystals and molecules, whose runs had their own cutoff and k-meshes, with no correction. The electrons' responses are plain r²SCAN's. The spectrum is of independent electrons on a finer mesh, with the empty bands raised by HSE06's shift. Tauc's line is fitted where α is 30,000 to 200,000 per cm, and no gap is given where it ends well below the cells' lowest transitions. The index is at 633 nm, from ε∞ in a finite field, with that spectrum's dispersion.", "check_against_measurements": {"summary": "Against measurements on dense films and bulk glasses of oxides and oxynitrides, this method's mean error, and its root-mean-square error in a change, were: density 1% low and 5% (45 cases); Young's modulus 18% low and 21% (29 cases); index 1% high and 3% (34 cases); dielectric constant κ 3% low and 37% (76 cases); Tauc gap 13% low and 23% (31 cases, and 1 with no value). Over amorphous materials of all sorts, they were 1% high and 2% for 50 bond lengths, and 1% high and 13% for 53 coordination numbers. No formation energy or thermal conductivity was compared.", "properties": {"density": {"bar": "met", "least_change_taken_as_resolved": "12%"}, "Young's modulus": {"bar": "missed, with an error in a change of 21% (23% among films), against a bar of 11% and 64% for predicting no change", "least_change_taken_as_resolved": "26%"}, "refractive index": {"bar": "missed, with an error in a change of 4.1% among films, against a bar of 3.5% and 19% for predicting no change", "least_change_taken_as_resolved": "7%"}, "dielectric constant κ": {"bar": "missed, with an error in a change of 37% (45% among films), against a bar of 15% and 90% for predicting no change", "least_change_taken_as_resolved": "57%"}, "Tauc gap": {"bar": "missed, with an error in a change of 23%, against a bar of 9% and 39% for predicting no change", "least_change_taken_as_resolved": "26%"}, "mean bond length": {"bar": "missed, with an error in a change of 2.7% among films, against a bar of 2% and 22% for predicting no change", "least_change_taken_as_resolved": "4%"}, "mean coordination number": {"bar": "missed, with an error in a change of 13% (15% among films), against a bar of 10% and 69% for predicting no change", "least_change_taken_as_resolved": "17%"}}}, "density_g_per_cm3": {"mean": 7.382, "standard_error": 0.192, "cells": 6}, "youngs_modulus_gpa": {"mean": 113.801, "standard_error": 7.491, "cells": 6}, "refractive_index": {"mean": 1.932, "standard_error": 0.029, "cells": 4}, "static_dielectric_constant": {"mean": 13.642, "standard_error": 1.064, "cells": 4}, "tauc_gap_ev": {"mean": 5.71, "standard_error": 0.059, "cells": 4}, "mean_coordination": {"mean": 5.705, "standard_error": 0.053, "cells": 6}, "mean_bond_length_angstrom": {"mean": 2.012, "standard_error": 0.005, "cells": 6}, "formation_energy_ev_per_atom": {"mean": -3.489, "standard_error": 0.007, "cells": 6}, "reuss_lower_bound_on_youngs_modulus_gpa": 85.641, "neighbours": {"Hf": {"O": {"number": 6.333, "median_distance_angstrom": 2.108}}, "O": {"Hf": {"number": 2.28, "median_distance_angstrom": 2.108}, "Si": {"number": 0.572, "median_distance_angstrom": 1.633}}, "Si": {"O": {"number": 4.089, "median_distance_angstrom": 1.633}}}, "spectrum": {"note": "Near and below the gap it includes the defect states that so fast a quench leaves.", "photon_energy_ev": [4.7, 5.2, 5.7, 6.2, 6.7, 7.2, 7.7, 8.2, 8.7], "epsilon_2": [0.0, 0.0, 0.035, 0.275, 0.945, 2.158, 3.297, 4.044, 4.183]}, "notes_on_the_results": {"remarks": ["HSE06's highest filled and lowest empty levels at Γ, which may be a defect's, lie 5.58, 5.67, 5.53, 5.75 eV apart in the cells. It puts the six levels on each side of the gap 1.13 eV further apart, on average, than r²SCAN does.", "Tauc's line is fitted to the cells' mean r²SCAN spectrum of independent electrons, raised by that much, where α is 30,000 to 200,000 cm⁻¹. α first reaches 10,000 cm⁻¹ at 5.90 eV and 100,000 cm⁻¹ at 6.60 eV.", "The cells' own indices are 1.967, 1.917, 1.984, 1.855, and those cells' mean density is 7.450 g/cm³."]}, "run_times": ["melt and quench on the learned potential PET-MAD-S 1.6, 6 runs (99 to 102 atoms): 7,144 to 7,754 s each on 4 vCPUs (AMD EPYC).", "r²SCAN+rVV10 relaxation in VASP, 6 runs (99 to 102 atoms): 292 to 1,944 s each on 16 vCPUs (AMD EPYC, Intel Xeon).", "r²SCAN response to a field in VASP, 4 runs (99 to 102 atoms): 719 to 2,173 s each on 16 vCPUs (AMD EPYC, Intel Xeon).", "r²SCAN+rVV10 force constants in VASP, 4 runs (99 to 102 atoms): 537 to 829 s each on 16 vCPUs (AMD EPYC, Intel Xeon).", "r²SCAN+rVV10 elastic constants in VASP, 6 runs (99 to 102 atoms): 877 to 1,887 s each on 16 vCPUs (AMD EPYC, Intel Xeon).", "HSE06 levels in VASP, 4 runs (99 to 102 atoms): 152 to 335 s each on 16 vCPUs (AMD EPYC, Intel Xeon).", "r²SCAN optical spectrum in VASP, 4 runs (99 to 102 atoms): 516 to 755 s each on 16 vCPUs (AMD EPYC, Intel Xeon).", "r²SCAN response to a field in VASP (again, by damped steps, as the Born charges had missed their sum rule) (102 atoms): 1,377 s on 16 vCPUs (Intel Xeon)."]}